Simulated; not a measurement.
{"formula": "C17H16O2", "space_group": "P-1", "property": "relaxed structure and formation energy", "method": {"name": "r²SCAN+rVV10", "program": "dft", "known_error": "On molecular and organic crystals with hydrogen in our tests, none with a Hubbard U, it put 14 formation energies 0.1 eV per atom below their measured enthalpies, and made volumes 5% too small, on average. Its competing phases and elements may have used any of our builds. Put on one zero, their energies agreed within 0.13 meV per atom in nine of ten, but about one magnetic run in fifty ended in another state."}, "notes": ["The hull is built from a list of measured and predicted phases of these elements, in the same method. Most of those were relaxed by a learned potential and then loosely by DFT, which in a few left the potential's cell as it was.", "The formation energy leaves out zero-point energy, which matters with so much hydrogen.", "The cohesive energy is relative to free atoms, and not to free molecules.", "An organic compound can lie far above the hull and still keep, since its bonds change only over high barriers.", "The groups are judged by their atoms' distances, and leave out bonds to metals.", "A label such as C1 counts that element's sites, in the structure's order.", "The formation energy is relative to graphite, H₂ molecules and O₂ molecules.", "Our list of phases has no other structure of this formula, so none was compared.", "In a crystal of molecules, the gap in r²SCAN+rVV10 was typically 35 to 45% narrower than by G₀W₀ in our tests."], "values": {"formation_energy_eV_per_atom": -0.134, "energy_above_hull_meV_per_atom": 159, "cohesive_energy_eV_per_atom": 5.11, "band_gap_eV": 2.97, "gap_is_direct": false, "least_direct_gap_eV": 3.11, "density_g_per_cm3": 1.33, "volume_Å3_per_atom": 8.99, "magnetic_order": "none", "covalent_groups_of_non_metals_per_formula_unit": {"C17H16O2": 1}, "dimensions_of_bonding": 0, "is_polar": false, "nearest_neighbours_Å": {"C–H": 1.08, "C–O": 1.22, "C–C": 1.38}, "neighbours": {"C1, C2, C5 and C15": "3 C at 1.38 to 1.50 Å", "C3, C4, C6, C8, C10, C12 and C14": "1 H at 1.08 to 1.09 Å and 2 C at 1.38 to 1.40 Å (C–C–C 120 to 122°)", "C7 and C11": "3 H at 1.09 to 1.10 Å and 1 C at 1.50 Å", "C9": "2 H at 1.09 and 1.10 Å (107° apart) and 2 C at 1.50 and 1.52 Å (C–C–C 112°)", "C13": "1 H at 1.10 Å, 1 O at 1.45 Å and 2 C at 1.50 and 1.52 Å", "C16 and C17": "1 O at 1.22 to 1.35 Å and 2 C at 1.40 to 1.50 Å", "H1, H2, H3, H4, H5, H6, H7, H8, H9, H10, H11, H12, H13, H14, H15 and H16": "1 C at 1.08 to 1.10 Å", "O1": "1 C at 1.22 Å", "O2": "2 C at 1.35 and 1.45 Å (115° apart)"}, "lowest_mixture_of_other_formulas": [{"formula": "CH4", "space_group": "I-43m", "share_of_atoms": 0.429, "formation_energy_eV_per_atom": -0.258, "structure_is_from": "the Materials Project"}, {"formula": "C", "share_of_atoms": 0.4}, {"formula": "H2O", "space_group": "R-3", "share_of_atoms": 0.171, "formation_energy_eV_per_atom": -1.067, "structure_is_from": "the Materials Project"}], "energy_above_that_mixture_meV_per_atom": 159}, "structure": {"cell": {"a": 4.906, "b": 10.636, "c": 12.216, "alpha": 91.91, "beta": 89.73, "gamma": 81.12}, "sites": [["C", "2i", 0.0197, 0.1423, 0.1634], ["C", "2i", 0.0091, 0.8372, 0.7217], ["C", "2i", 0.0072, 0.7352, 0.251], ["C", "2i", 0.0572, 0.4271, 0.6234], ["C", "2i", 0.0869, 0.6132, 0.2895], ["C", "2i", 0.1662, 0.7859, 0.9031], ["C", "2i", 0.1815, 0.084, 0.3534], ["C", "2i", 0.2143, 0.1843, 0.7012], ["C", "2i", 0.2049, 0.473, 0.1245], ["C", "2i", 0.2131, 0.7431, 0.6787], ["C", "2i", 0.2468, 0.0454, 0.1154], ["C", "2i", 0.2772, 0.3461, 0.5745], ["C", "2i", 0.3127, 0.5259, 0.2301], ["C", "2i", 0.3567, 0.2248, 0.6134], ["C", "2i", 0.3756, 0.6919, 0.861], ["C", "2i", 0.3937, 0.6685, 0.7472], ["C", "2i", 0.4173, 0.3758, 0.0671], ["H", "2i", -0.0016, 0.5225, 0.5946], ["H", "2i", 0.0269, 0.4264, 0.1436], ["H", "2i", 0.1217, 0.1043, 0.4389], ["H", "2i", 0.1316, 0.5501, 0.0703], ["H", "2i", 0.1201, 0.7656, 0.1826], ["H", "2i", 0.1539, 0.8008, 0.9914], ["H", "2i", 0.1833, -0.0174, 0.3347], ["H", "2i", 0.236, 0.9495, 0.143], ["H", "2i", 0.2759, 0.0899, 0.7325], ["H", "2i", 0.2299, 0.7247, 0.5908], ["H", "2i", 0.2397, 0.0434, 0.0261], ["H", "2i", 0.3938, 0.1021, 0.343], ["H", "2i", 0.3868, 0.3791, 0.5065], ["H", "2i", 0.4494, 0.0672, 0.1395], ["H", "2i", 0.4851, 0.5765, 0.2114], ["H", "2i", 0.5295, 0.1623, 0.5756], ["O", "2i", 0.409, 0.3513, 0.9686], ["O", "2i", 0.4178, 0.4231, 0.3006]], "relaxed_in": "r²SCAN+rVV10", "before_relaxation": {"source": "a measured one from the Crystallography Open Database", "space_group": "P-1", "cell": {"a": 5.057, "b": 11.046, "c": 12.531, "alpha": 88.53, "beta": 87.03, "gamma": 79.29}, "sites": [["C", "2i", 0.0122, 0.1413, 0.17], ["C", "2i", 0.0116, 0.8364, 0.7193], ["C", "2i", 0.0297, 0.7253, 0.2471], ["C", "2i", 0.0606, 0.4313, 0.6309], ["C", "2i", 0.0924, 0.605, 0.2842], ["C", "2i", 0.1704, 0.7895, 0.8951], ["C", "2i", 0.1798, 0.0896, 0.3569], ["C", "2i", 0.1799, 0.1931, 0.7058], ["C", "2i", 0.2033, 0.4639, 0.1294], ["C", "2i", 0.2138, 0.7439, 0.6797], ["C", "2i", 0.237, 0.0448, 0.1222], ["C", "2i", 0.2739, 0.3493, 0.5837], ["C", "2i", 0.3101, 0.5164, 0.2263], ["C", "2i", 0.3318, 0.2299, 0.6213], ["C", "2i", 0.3782, 0.697, 0.8558], ["C", "2i", 0.3942, 0.674, 0.7467], ["C", "2i", 0.4169, 0.37, 0.0741], ["H", "2i", 0.009, 0.516, 0.6053], ["H", "2i", 0.047, 0.4213, 0.1524], ["H", "2i", 0.116, 0.113, 0.439], ["H", "2i", 0.136, 0.5329, 0.0836], ["H", "2i", 0.146, 0.745, 0.192], ["H", "2i", 0.157, 0.8012, 0.968], ["H", "2i", 0.169, 0.01, 0.355], ["H", "2i", 0.223, 0.96, 0.146], ["H", "2i", 0.237, 0.109, 0.737], ["H", "2i", 0.238, 0.7262, 0.6041], ["H", "2i", 0.24, 0.043, 0.047], ["H", "2i", 0.359, 0.098, 0.344], ["H", "2i", 0.394, 0.382, 0.524], ["H", "2i", 0.418, 0.061, 0.143], ["H", "2i", 0.462, 0.5557, 0.2032], ["H", "2i", 0.477, 0.18, 0.589], ["O", "2i", 0.4146, 0.349, 0.9793], ["O", "2i", 0.4155, 0.4171, 0.2991]]}}, "measured": ["Measured at an unlisted temperature: a = 5.057 Å, b = 11.046 Å, c = 12.531 Å, α = 88.53°, β = 87.03° and γ = 79.29° (Acta Crystallographica C, 1998; COD 2007121). The relaxed volume is 8.3% smaller. In the measured cell, the relaxed fractional coordinates put every atom but H within 0.19 Å of its measured place, and every H within 0.40 Å. A measured place of H is often rough, above all where it was found with X-rays, which hardly see H and put it too near the atom that it is bonded to."], "notes_on_the_results": {"notes": ["DFT reaches this structure both by itself and after a learned potential has taken the relaxation's first steps. No distortion of lower symmetry was looked for, except any that an order of spins or orbitals brings, so the crystal may be unstable against one.", "Its volume ends 8% smaller than in the measured structure from which it began. The calculation leaves out thermal and zero-point expansion.", "The strongest bonds, judged by their lengths, form separate C₁₇H₁₆O₂ groups, and the shortest contact between those is H–H at 2.19 Å. Between atoms other than H it is C–O at 3.10 Å.", "No moments survive from a start with parallel spins.", "The band gap is indirect, from the zone-boundary point k = (0.5, 0.5, −0.5) to the zone-boundary point k = (0, 0.5, 0). The least direct gap lies at the zone-boundary point k = (0.5, 0.5, −0.5). Here k is in the reciprocal axes of the conventional cell."]}, "run_times": {"relaxation_and_ground_state": ["The learned potential PET-MAD, first guess at the structure, which DFT may not use (70 atoms): 57 s on 4 vCPUs (AMD EPYC).", "r²SCAN+rVV10 single point, 2 runs (70 atoms, 16 k-points, spin-polarised): 17 to 29 s each on 16 vCPUs (Intel Xeon).", "r²SCAN+rVV10 relaxation, 5 runs (70 atoms): from 8 s (12 k-points, 2 steps) to 54 s (16 k-points, 16 steps) on 16 vCPUs (Intel Xeon), summing to 2.5 min.", "r²SCAN+rVV10 single point with band energies, 2 runs (70 atoms, 16 k-points): 23 s (bands at 55 k-points) and 52 s (bands at 76 k-points) on 16 vCPUs (Intel Xeon).", "Together these used 76 vCPU-minutes."]}}